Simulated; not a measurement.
{"step": "Al(dmap)Cl* → Al(dmap)* + Cl*", "abbreviations": {"dmap": "1-dimethylamino-2-propoxide, C5H12NO"}, "face": "NiAl(110)", "about": "Part of a network of reactions for the thermal atomic layer deposition of NiAl on itself. The slab was cut from the crystal at rev-vdW-DF2's lattice (a = 2.881 Å), and is 6.2 Å thick, with its lowest 50% of atoms held and Al and Ni outermost. In rev-vdW-DF2 it had the lowest surface energy of 8 endings of 5 low-index faces that aren't polar, each in its smallest cell, at chemical potentials midway between those of the film's equilibria with its two neighbouring solids. In rev-vdW-DF2's tests of this slab with Cl, CO and an adatom, a finer k-mesh than the energies' moved an energy of adsorption by up to 0.02 eV (1.2%), a wider cell (where the site was the same) by 0.01 eV (1.1%), and more held layers by 0.04 eV (2.9%), where the percentages are of those energies' mean size.", "method": "Plane-wave PAW DFT in our DFT code. rev-vdW-DF2 made the structures and vibrations, from starts that learned potentials proposed, and r²SCAN+rVV10, optB88-vdW and RPBE are single points on those structures. optB88-vdW is close kin to rev-vdW-DF2, so their agreement shows little, and RPBE has no dispersion, so it binds large fragments too weakly. A star marks what is adsorbed. Each fragment is alone in its cell on a clean face, where a film that grows is crowded and rough. Energies are electronic, with no zero-point energy unless they say so. The slab is Al32Ni32, with its lowest 32 atoms held, in a cell of 0.94 nm² by 25 Å, with a dipole correction. Its k-mesh is 2×2 shifted for structures and 3×3 for energies, which are extrapolated from a Gaussian smearing of 0.2 eV. Each energy had a search for lower electronic states. rev-vdW-DF2's also tested for a magnet, and the other methods have spin only where it found one. Wavenumbers are with the slab held still, so by the reduced mass the stretch of a bond to one of its atoms is too low, by up to about half where that atom is much the lighter. Reactants and products are each at their lowest found, and apart, from runs that aren't among those timed here. Atoms count as bonded within 1.22 times the sum of their covalent radii plus 0.1 Å, and hollows of different stacking aren't told apart.", "search": "The learned potential PET-MAD began 18 scans and 40 guesses with the bonds half made, and refined the lowest, which it also tried at 24 other places. Another learned potential climbed from 32 copies of the lowest tops. DFT tried 5 of the lowest paths, and a lower one may exist. Moves between sites and conformers are taken to be faster than the step. One calculator jumped between all these structures, which is the likely cause of any warning on its trajectory's energy.", "known_errors": ["Against 15 barriers of small molecules on Ru, Rh, Ir and NiAl, derived from measurements (three are those of functionals that match molecular beams, one of them RPBE), the mean absolute error was 0.41 eV (46% of the mean size) in rev-vdW-DF2, 0.50 (55%) in r²SCAN+rVV10, 0.35 (39%) in optB88-vdW and 0.16 (18%) in RPBE. On average rev-vdW-DF2 put the 7 from the gas 0.56 eV (77%) too low, the 5 splittings on the surface 0.29 eV (31%) too low and the 3 recombinations 0.28 eV (22%) too high. In rev-vdW-DF2, 29 differences between them of over 0.2 eV (0.87 on average) were 58% off, and 86% had the right sign. So rev-vdW-DF2 missed our pass mark (0.2 eV and 25%, with differences under 50% off and 85% right in sign). RPBE met it. Trends between faces are barely tested. No measured case had a halogen, a precursor or a large ligand, or was on Mo or a silicide.", "In all 26 whole reactions that were checked against tabulated enthalpies (of metal halides, carbonyls and RuO₄), all four methods put the way from the gaseous precursor to the film too far uphill, by a mean 1.6 to 1.9 eV a molecule (47% to 57% of the mean size). Their spread doesn't show this error, and how it's shared among the steps is unknown.", "A random 162 steps were searched again on PET-MAD alone, about three times as hard and from another seed. In rev-vdW-DF2 its top was over 0.1 eV lower (about 14% of a typical barrier) in 24, and that much higher in 11. Only 10 of the lower ones were converged saddles that lead to the products, and those were at most 0.5 eV lower.", "As a test of the program alone, VASP made r²SCAN+rVV10 single points on the same structures for 1099 steps of smaller fragments without spin. Its barriers differed from our DFT code's by a mean 0.004 eV (0.6% of their mean size), and by at most 0.03."], "outcome": "The top is a saddle that was converged on DFT's forces, with a negative curvature along its mode. DFT relaxations from its two sides gave the structures before and after it. Those could stop at 0.05 eV/Å, so either may be a shelf and no true minimum.", "top_above_the_reactants_eV": {"rev-vdW-DF2": 0.66, "r²SCAN+rVV10": 0.76, "optB88-vdW": 0.66, "RPBE": 0.68, "range": "0.10 eV, 14% of their mean size (0.10 eV without RPBE)"}, "reaction_energy_eV": {"rev-vdW-DF2": 0.91, "r²SCAN+rVV10": 0.86, "optB88-vdW": 1.01, "RPBE": 0.73, "range": "0.28 eV, 32% of their mean size (0.15 eV without RPBE)", "signs": "agree"}, "rates": {"about": "By transition-state theory, at kT/h over the highest in free energy of the top and the two sides, with no tunnelling, diffusion or count of equivalent paths. Where two fragments meet, a constant is per site, and is to be multiplied by both coverages. The adsorbate's atoms vibrate harmonically on a rigid slab, with imaginary modes and those under 50 cm⁻¹ raised to that, which understates the entropy of what is loosely bound.", "°C": [200, 300, 400], "forward": {"rev-vdW-DF2_zero_point_change_to_the_top_eV": -0.02, "rev-vdW-DF2_prefactor_over_the_top_at_300_°C_per_s": "5.8e+12", "log10_rate_constant_per_s": {"rev-vdW-DF2": [4.4, 6.2, 7.4], "r²SCAN+rVV10": [4.9, 6.3, 7.3], "optB88-vdW": [3.3, 5.3, 6.6], "RPBE": [5.8, 7.0, 7.9], "range": [2.5, 1.7, 1.3], "range_without_RPBE": [1.6, 1.0, 0.8]}}, "backward": {"rev-vdW-DF2_zero_point_change_to_the_top_eV": 0.01, "rev-vdW-DF2_prefactor_over_the_top_at_300_°C_per_s": "8.4e+11", "log10_rate_constant_per_s": {"rev-vdW-DF2": [13.0, 13.1, 13.1], "r²SCAN+rVV10": [12.9, 12.7, 12.6], "optB88-vdW": [13.0, 13.1, 13.1], "RPBE": [12.4, 12.3, 12.3], "range": [0.6, 0.8, 0.8], "range_without_RPBE": [0.1, 0.4, 0.5]}}}, "in_rev-vdW-DF2": {"apart": {"Al(dmap)Cl*": "Al to 2 Al and 1 Ni; O to 1 Al", "Al(dmap)*": "Al to 2 Al and 2 Ni", "Cl*": "Cl to 1 Al and 2 Ni"}, "along_the_path": {"before": {"eV_against_the_top_on_the_structures_mesh": -0.66, "parting_Al1–Cl21_Å": 2.19, "bonded": "Al to 2 Al and 1 Ni; O to 1 Al"}, "top": {"eV_against_the_top_on_the_structures_mesh": 0.0, "parting_Al1–Cl21_Å": 3.34, "bonded": "Al to 2 Al and 2 Ni; O to 1 Al; Cl to 1 Al"}, "after": {"eV_against_the_top_on_the_structures_mesh": 0.0, "parting_Al1–Cl21_Å": 3.75, "bonded": "Al to 2 Al and 2 Ni; O to 1 Al; Cl to 1 Al"}}, "at_the_top": {"bonds_to_the_slab_Å": {"Al1–Ni(s)": [2.35, 2.42], "Al1–Al(s)": [2.73, 2.76], "O8–Al(s)": [1.99], "Cl21–Al(s)": [2.31]}, "own_bonds_Å": {"C2–C6": 1.52, "Al1–O8": 1.83, "C6–O8": 1.44, "C6–C9": 1.53, "Al1–N12": 2.08, "C9–N12": 1.5, "N12–C13": 1.49, "N12–C17": 1.49}, "bader_charge_e": -0.13, "bader_charges_e": {"Al1": 1.65, "C2": 0.02, "C6": 0.48, "O8": -1.42, "C9": 0.28, "N12": -1.13, "C13": 0.26, "C17": 0.29, "Cl21": -0.83}, "work_function_eV": {"clean": 4.89, "with_it": 3.02}, "d_band_centre_of_the_bonded_atoms_when_clean_eV": -1.53, "largest_move_of_a_slab_atom_Å": 0.34, "wavenumbers_cm-1": "27i 46 52 63 68 114 136 141 150 170 217 222 231 251 263 299 311 371 404 414 487 495 546 608 809 851 906 922 966 995 1048 1067 1083 1112 1163 1169 1219 1256 1287 1316 1345 1360 1395 1414 1420 1423 1431 1437 1440 1447 1453 2874 2922 2929 2933 2939 2988 3011 3012 3019 3020 3039 3060", "structure_Å": "Al1 0.00 0.00 1.73; C2 -3.01 1.95 3.73; H3 -3.72 2.28 2.95; H4 -3.59 1.70 4.63; H5 -2.32 2.78 3.95; C6 -2.24 0.74 3.24; H7 -2.96 -0.05 2.95; O8 -1.44 1.08 2.09; C9 -1.23 0.23 4.26; H10 -1.73 -0.21 5.14; H11 -0.62 1.09 4.60; N12 -0.30 -0.76 3.64; C13 -0.98 -2.09 3.52; H14 -1.27 -2.44 4.52; H15 -0.28 -2.81 3.07; H16 -1.86 -2.02 2.87; C17 0.92 -0.93 4.47; H18 1.43 0.03 4.58; H19 1.60 -1.63 3.97; H20 0.64 -1.33 5.46; Cl21 3.04 1.04 2.64; Al(s) -1.87 1.21 0.15; Al(s) 1.65 -1.29 -0.07; Ni(s) 0.76 1.09 -0.21; Ni(s) -0.86 -1.21 -0.17; Al(s) 3.22 1.12 0.34"}}, "notes": ["In rev-vdW-DF2, r²SCAN+rVV10, optB88-vdW, RPBE the top lies below the reactants or the products, so the barrier is only the rise to the higher of those."], "notes_on_the_results": {"doubts": ["The minimum just after the top lies 0.25 eV below the products apart, so the way back from there is that much higher."]}, "run_times": ["a search for a fragment's poses with the learned potential PET-MAD (85 atoms): 785 s on 16 vCPUs (AMD EPYC).", "a search for a step's saddles with the learned potential PET-MAD (85 atoms): 1,110 s on 16 vCPUs (AMD EPYC).", "rev-vdW-DF2 search for a saddle and its ends in our DFT code, with the learned potential PET-MAD choosing the steps, 2 runs (85 atoms): 379 to 950 s each on 16 vCPUs (AMD EPYC).", "rev-vdW-DF2 relaxation of a slab in our DFT code (64 atoms): 23 s on 16 vCPUs (AMD EPYC).", "rev-vdW-DF2 single point on a slab in our DFT code, with a search for lower electronic states, 3 runs (64 to 85 atoms): 12 to 293 s each on 16 vCPUs (AMD EPYC).", "r²SCAN+rVV10 single point on a slab in our DFT code, with a search for lower electronic states, 2 runs (64 to 85 atoms): 68 to 154 s each on 16 vCPUs (AMD EPYC).", "optB88-vdW single point on a slab in our DFT code, with a search for lower electronic states, 2 runs (64 to 85 atoms): 25 to 60 s each on 16 vCPUs (AMD EPYC).", "RPBE single point on a slab in our DFT code, with a search for lower electronic states, 2 runs (64 to 85 atoms): 17 to 39 s each on 16 vCPUs (AMD EPYC).", "searches for saddles and their ends with a learned potential, and not DFT (85 atoms): 26 s on one shared H100.", "rev-vdW-DF2 force constants of an adsorbate by finite differences in our DFT code, 4 runs (85 atoms): 398 to 561 s each on 16 vCPUs (AMD EPYC)."]}